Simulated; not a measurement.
{"formula": "Na2Ga2GeS6", "space_group": "Fdd2", "property": "formation and cohesive energy", "units": {"formation energy": "eV per atom", "cohesive energy": "eV per atom"}, "notes": ["The measured volume is a single paper's, mostly at room temperature, and other papers' can differ from it by 1 or 2%.", "These energies are for 0 K, without zero-point motion, and without spin–orbit coupling unless their method names it.", "The starting structure is a measured one from the Crystallography Open Database, with 22 atoms in the primitive cell.", "A method without structure_from relaxed the crystal itself. Its time sums all of its runs on this crystal, with any search of magnetic orders. A method with structure_from starts from that ground state, whose runs its time leaves out, and so does one with relaxed_again_from, which then relaxes the crystal by its own method. Runs on elements and free atoms, which many crystals share, are mostly left out too. Machines differ, so like runs' times can differ severalfold. K-points are counted before symmetry."], "calculated": {"the local density approximation": [{"method": "LDA", "program": "our DFT code", "notes": ["Its PAW files were made for PBE, and in tests two programs' LDA formation energies typically differed by 0.01 eV per atom, and by 0.02 in oxides."], "values": {"formation energy": -0.832}, "volume_above_measured_percent": -4.9, "vCPU_hours": 0.096, "longest_run": "Our DFT code, LDA relaxation (22 atoms, 20 k-points, 7 steps): 24 s on 4 vCPUs (AMD EPYC)"}], "GGAs": [{"method": "BLYP", "program": "our DFT code", "values": {"formation energy": -0.86}, "volume_above_measured_percent": 12.1, "vCPU_hours": 0.12, "longest_run": "Our DFT code, BLYP relaxation (22 atoms, 21 k-points, 7 steps): 28 s on 4 vCPUs (AMD EPYC)"}, {"method": "PBE", "program": "VASP 6.6.1", "values": {"formation energy": -0.82}, "volume_above_measured_percent": 5.8}, {"method": "PBE", "program": "our DFT code", "values": {"formation energy": -0.825}, "volume_above_measured_percent": 5.7, "vCPU_hours": 0.12, "longest_run": "Our DFT code, PBE relaxation (22 atoms, 21 k-points, 8 steps): 33 s on 4 vCPUs (AMD EPYC)"}, {"method": "PBEsol", "program": "our DFT code", "values": {"formation energy": -0.825}, "volume_above_measured_percent": 0.3, "vCPU_hours": 0.11, "longest_run": "Our DFT code, PBEsol relaxation (22 atoms, 21 k-points, 5 steps): 25 s on 4 vCPUs (AMD EPYC)"}, {"method": "PBEsol", "program": "VASP 6.6.1", "values": {"formation energy": -0.821}, "volume_above_measured_percent": 0.3}, {"method": "revPBE", "program": "our DFT code", "values": {"formation energy": -0.798}, "volume_above_measured_percent": 10.9, "vCPU_hours": 0.12, "longest_run": "Our DFT code, revPBE relaxation (22 atoms, 21 k-points, 8 steps): 30 s on 4 vCPUs (AMD EPYC)"}, {"method": "RPBE", "program": "our DFT code", "values": {"formation energy": -0.798}, "volume_above_measured_percent": 12.0, "vCPU_hours": 0.1, "longest_run": "Our DFT code, RPBE relaxation (22 atoms, 21 k-points, 8 steps): 25 s on 4 vCPUs (AMD EPYC)"}], "GGAs with dispersion forces": [{"method": "BEEF-vdW", "program": "VASP 6.6.1", "values": {"formation energy": -0.847}, "volume_above_measured_percent": 6.0}, {"method": "optB86b-vdW", "program": "VASP 6.6.1", "values": {"formation energy": -0.853}, "volume_above_measured_percent": 0.7}, {"method": "optB88-vdW", "program": "VASP 6.6.1", "values": {"formation energy": -0.88}, "volume_above_measured_percent": 1.7}, {"method": "PBE+D3", "program": "our DFT code", "values": {"formation energy": -0.854}, "volume_above_measured_percent": -1.2, "vCPU_hours": 0.099, "longest_run": "Our DFT code, PBE+D3 relaxation (22 atoms, 21 k-points, 7 steps): 24 s on 4 vCPUs (AMD EPYC)"}, {"method": "rev-vdW-DF2", "program": "VASP 6.6.1", "values": {"formation energy": -0.846}, "volume_above_measured_percent": 1.3}, {"method": "revPBE+D3", "program": "our DFT code", "values": {"formation energy": -0.875}, "volume_above_measured_percent": -3.0, "vCPU_hours": 0.11, "longest_run": "Our DFT code, revPBE+D3 relaxation (22 atoms, 21 k-points, 8 steps): 28 s on 4 vCPUs (AMD EPYC)"}, {"method": "rVV10", "program": "VASP 6.6.1", "values": {"formation energy": -0.843}, "volume_above_measured_percent": 2.4}, {"method": "vdW-DF-cx", "program": "VASP 6.6.1", "values": {"formation energy": -0.843}, "volume_above_measured_percent": 0.6}, {"method": "vdW-DF2", "program": "VASP 6.6.1", "values": {"formation energy": -0.887}, "volume_above_measured_percent": 9.1}, {"method": "vdW-DF3-opt2", "program": "VASP 6.6.1", "values": {"formation energy": -0.843}, "volume_above_measured_percent": 0.2}], "meta-GGAs": [{"method": "LAK", "program": "VASP 6.6.1", "values": {"formation energy": -1.009}, "volume_above_measured_percent": 3.2}, {"method": "MS2", "program": "VASP 6.6.1", "values": {"formation energy": -0.903}, "volume_above_measured_percent": 1.5}, {"method": "OFR2", "program": "VASP 6.6.1", "notes": ["In our tests this functional took one or more elements, which it isn't run on, to energies that seem too low by over 0.1 eV per atom. A compound could do the same."], "values": {"formation energy": -0.866}, "volume_above_measured_percent": -0.8}, {"method": "revTPSS", "program": "VASP 6.6.1", "notes": ["In our tests this functional took one or more elements, which it isn't run on, to energies that seem too low by over 0.1 eV per atom. A compound could do the same."], "values": {"formation energy": -0.854}, "volume_above_measured_percent": 3.2}, {"method": "r²SCAN", "program": "our DFT code", "values": {"formation energy": -0.967, "cohesive energy": 3.64}, "volume_above_measured_percent": 1.9, "vCPU_hours": 0.16, "longest_run": "Our DFT code, r²SCAN single point (22 atoms, 21 k-points, spin-polarised): 28 s on 4 vCPUs (AMD EPYC)"}, {"method": "r²SCAN", "program": "VASP 6.6.1", "values": {"formation energy": -0.967, "cohesive energy": 3.63}, "volume_above_measured_percent": 1.9}, {"method": "r²SCAN", "program": "ABINIT 10.8.3", "values": {"formation energy": -0.966}, "volume_above_measured_percent": 2.3}, {"method": "r²SCAN+D3", "program": "our DFT code", "values": {"formation energy": -0.974}, "volume_above_measured_percent": -1.0, "vCPU_hours": 0.22, "longest_run": "Our DFT code, r²SCAN+D3 single point (22 atoms, 81 k-points): 31 s on 4 vCPUs (AMD EPYC)"}, {"method": "r²SCAN+D4", "program": "our DFT code", "values": {"formation energy": -0.974}, "volume_above_measured_percent": -0.4, "vCPU_hours": 0.15, "longest_run": "Our DFT code, r²SCAN+D4 single point (22 atoms, 21 k-points, spin-polarised): 27 s on 4 vCPUs (AMD EPYC)"}, {"method": "r²SCAN+rVV10", "program": "our DFT code", "values": {"formation energy": -0.961, "cohesive energy": 3.77}, "volume_above_measured_percent": -0.6, "vCPU_hours": 0.21, "longest_run": "Our DFT code, r²SCAN+rVV10 single point (22 atoms, 21 k-points, spin-polarised): 29 s on 4 vCPUs (AMD EPYC)"}, {"method": "r²SCAN-L", "program": "VASP 6.6.1", "notes": ["In our tests this functional took one or more elements, which it isn't run on, to energies that seem too low by over 0.1 eV per atom. A compound could do the same."], "values": {"formation energy": -0.931}, "volume_above_measured_percent": 1.0}, {"method": "SCAN", "program": "VASP 6.6.1", "values": {"formation energy": -0.944}, "volume_above_measured_percent": 0.7}], "hybrid functionals": [{"method": "B3LYP", "program": "our DFT code", "values": {"formation energy": -0.967}, "volume_above_measured_percent": 8.3, "vCPU_hours": 0.8, "longest_run": "Our DFT code, B3LYP relaxation (22 atoms, 9 k-points, 7 steps): 88 s on 16 vCPUs (AMD EPYC)"}, {"method": "HSE06", "program": "our DFT code", "values": {"formation energy": -0.93}, "volume_above_measured_percent": 3.5, "vCPU_hours": 0.99, "longest_run": "Our DFT code, HSE06 single point with band energies (22 atoms, 15 k-points, bands at 2 k-points): 85 s on 16 vCPUs (Intel Xeon)"}, {"method": "HSE06", "program": "VASP 6.6.1", "values": {"formation energy": -0.921}, "volume_above_measured_percent": 3.6}, {"method": "HSE06+D3", "program": "our DFT code", "values": {"formation energy": -0.958}, "volume_above_measured_percent": -3.9, "vCPU_hours": 0.68, "longest_run": "Our DFT code, r²SCAN+rVV10 single point (22 atoms, 81 k-points): 35 s on 16 vCPUs (Intel Xeon)"}, {"method": "HSEsol", "program": "our DFT code", "values": {"formation energy": -0.933}, "volume_above_measured_percent": -0.3, "vCPU_hours": 1.7, "longest_run": "Our DFT code, HSEsol relaxation (22 atoms, 9 k-points, 5 steps): 4.0 min on 16 vCPUs (AMD EPYC)"}, {"method": "PBE0", "program": "our DFT code", "values": {"formation energy": -0.941}, "volume_above_measured_percent": 3.2, "vCPU_hours": 0.74, "longest_run": "Our DFT code, PBE0 single point with band energies (22 atoms, 15 k-points, bands at 2 k-points): 83 s on 16 vCPUs (Intel Xeon)"}, {"method": "r²SCAN0", "program": "our DFT code", "values": {"formation energy": -1.025}, "volume_above_measured_percent": 1.1, "vCPU_hours": 0.89, "longest_run": "Our DFT code, r²SCAN0 single point with band energies (22 atoms, 15 k-points, bands at 2 k-points): 77 s on 16 vCPUs (Intel Xeon)"}, {"method": "r²SCANh", "program": "our DFT code", "values": {"formation energy": -0.991}, "volume_above_measured_percent": 1.6, "vCPU_hours": 0.6, "longest_run": "Our DFT code, r²SCANh relaxation (22 atoms, 9 k-points, 4 steps): 60 s on 16 vCPUs (AMD EPYC)"}]}, "without_a_value": [{"methods": ["AM05 in VASP"], "why": "It ran, and gave no value of this that we count. Its report says: Elemental S couldn't be calculated in AM05, so there is no formation energy."}]}